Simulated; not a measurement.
{"formula": "Ca5Zr3F22", "space_group": "P2_12_12", "property": "spin–orbit splittings at the band edges", "method": {"name": "r²SCAN with spin–orbit coupling", "program": "dft", "known_error": "In our tests on 11 semiconductors with no atom heavier than tellurium, r²SCAN's split-off energies were typically 5% under the measured ones (in Carrier and Wei, arXiv:cond-mat/0403409), while its gaps are usually too narrow, and its spin splittings have had only one test against measurement (Sakano et al., arXiv:1205.3005)."}, "notes": ["The bands, and so the gap, were made self-consistent with spin–orbit coupling, with no atom moved.", "Coordinates of k are in the reciprocal axes of the conventional cell.", "The remaining notes are on the crystal's structure and ground state.", "The gap of a halide in r²SCAN is typically 25 to 35% too narrow, by our tests."], "values": {"r²SCAN_gap_without_the_coupling_eV": 6.22, "r²SCAN_gap_with_the_coupling_eV": 6.22, "valence_top_at": "zone-boundary point k = (0, 0, 0.5)", "conduction_bottom_at": "near k = (0, 0, 0.33)", "valence_spin_splitting_meV": 0, "valence_spin_splitting_coefficient_α_eV_Å": "under 0.05", "conduction_spin_splitting_meV": 2, "conduction_spin_splitting_coefficient_α_eV_Å": "under 0.05"}, "structure": {"cell": {"a": 7.387, "b": 9.993, "c": 9.893}, "sites": [["Ca", "2a", 0, 0, 0.0183], ["Ca", "2a", 0, 0, 0.4621], ["Ca", "2b", 0, 0.5, 0.9409], ["Ca", "4c", 0.2366, 0.2885, 0.2475], ["Zr", "2b", 0, 0.5, 0.5392], ["Zr", "4c", 0.2475, 0.2123, 0.7772], ["F", "4c", 0.0037, 0.1971, 0.8788], ["F", "4c", 0.0167, 0.6552, 0.1204], ["F", "4c", 0.0574, 0.8506, 0.2904], ["F", "4c", 0.0647, 0.1528, 0.6291], ["F", "4c", 0.0818, 0.6165, 0.3709], ["F", "4c", 0.0887, 0.3905, 0.7139], ["F", "4c", 0.2166, 0.0093, 0.8296], ["F", "4c", 0.2215, 0.6111, 0.605], ["F", "4c", 0.2254, 0.3939, 0.4684], ["F", "4c", 0.2385, 0.1127, 0.1053], ["F", "4c", 0.2409, 0.8515, 0.0671]], "relaxed_in": "r²SCAN", "starting_structure": "a measured one from the Crystallography Open Database"}, "ground_state": {"method": "r²SCAN", "program": "dft", "energy_above_hull_meV_per_atom": 0, "magnetic_order": "none"}, "notes_on_the_results": {"notes": ["Without the coupling, neither edge is a threefold level that lies clear of the other bands, so no split-off energy is given.", "Spins at the valence edge: the band's two branches lie within 1 meV of each other. Near the zone-boundary point k = (0, 0, 0.5) they have no splitting that is linear in k, or one with a coefficient under 0.05 eV Å.", "Spins at the conduction edge: the band's two branches lie 2.2 meV apart. The edge lies 0.106 Å⁻¹ from the zone-boundary point k = (0, 0, 0.5), where time reversal makes them meet, and 1.2 meV lower than the band there. Near that point they have no splitting that is linear in k, or one with a coefficient under 0.05 eV Å. The fit gives about 0.023, which is too small to be resolved here."]}, "run_times": {"this_property": ["r²SCAN+SOC single point with band energies (60 atoms, 3×3×3 k-mesh, with a search for the band edges over many further k-points): 10 min on 16 vCPUs (AMD EPYC)."]}}